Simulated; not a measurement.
{"formula": "Ni2(OH)3Cl", "space_group": "R-3m", "property": "refractive index and optical absorption", "method": {"name": "r²SCAN+U by independent particles, moved to HSE06's gap, without excitons, local fields, phonons or spin–orbit coupling", "program": "dft", "known_error": "We have no test on magnets, and in our tests on 54 other crystals with direct gaps over 1.2 eV, it missed the refractive index measured below the gap by 3% on average."}, "notes": ["In a magnet one shift for all transitions is crude, and those within an ion's own shell, which colour many such crystals, are missing.", "The onsets share the error of HSE06's gap. In our tests on 44 magnetic insulators of 3d metals, HSE06 missed the measured gap, mostly an edge of absorption, by 0.7 eV on average, and was usually too wide.", "The remaining notes are on the crystal's structure and ground state.", "In our tests on oxides of divalent Mn or Ni, the gap in r²SCAN with a U was mostly too narrow, by up to 1.8 eV.", "r²SCAN+U can choose the wrong magnetic order, or give one to a crystal that really has none."], "caution": "The crystal's structure or ground state is in some doubt; see the notes after the results.", "values": {"refractive_index_at_long_wavelengths": 1.75, "electronic_permittivity": 3.06, "refractive_index_at_589_nm": 1.77, "refractive_index_at_589_nm_by_polarisation": {"across c": 1.77, "along c": 1.79}, "birefringence_at_long_wavelengths": 0.019, "birefringence_at_589_nm": 0.022, "abbe_number": 45, "onset_of_direct_absorption_at_1_per_μm_eV": 5.13, "onset_above_band_gap_eV": 1.02, "onset_of_direct_absorption_at_10_per_μm_eV": 5.95, "direct_absorption_at_589_nm_per_μm": 0, "efficiency_of_an_ideal_solar_cell_0.5_μm_thick_by_direct_absorption_percent": 0.0}, "structure": {"cell": {"a": 6.728, "c": 14.433}, "sites": [["Ni", "3a", 0, 0, 0], ["Ni", "9d", 0.5, 0, 0.5], ["O", "18h", 0.1312, 0.8688, 0.0972], ["H", "18h", 0.1274, 0.8726, 0.5978], ["Cl", "6c", 0, 0, 0.2787]], "relaxed_in": "r²SCAN+U (U = 2.4 eV on Ni)", "starting_structure": "a guess, made by putting other elements into another crystal's structure, and relaxing or resizing it with learned potentials"}, "ground_state": {"method": "r²SCAN+U", "program": "dft", "energy_above_hull_meV_per_atom": 0, "magnetic_order": "ferromagnetic", "kind_of_order_is_decided_in_this_method": false}, "notes_on_the_results": {"notes": ["Every transition is moved up by 1.10 eV, which makes the least direct gap 4.72 eV, as in HSE06. The band gap in HSE06 is 4.12 eV, and without a phonon or the flip of a spin nothing is absorbed between the two.", "The transition across r²SCAN+U's least direct gap, at Γ, is forbidden or nearly so: its Kane energy 2|p|²/m is under 0.01 eV. The first transition at that point whose mean Kane energy is 1 eV or more lies 1.29 eV higher.", "Direct absorption that is under 1 per μm, but can still matter in a thick piece, begins at the least direct gap of 4.72 eV.", "Some polarisation reaches 1 per μm at 5.12 eV, and at 5.29 eV all of them do, a spread of 0.18 eV. By axis, it is first reached at 5.29 eV across c and 5.12 eV along c.", "Up to 12 eV, the mean ε₂, smoothed by 0.1 eV, has peaks of 2.1 at 6.8 eV, 2.6 at 7.7 eV and 2.5 at 9.2 eV.", "The remaining notes are on the crystal's structure and ground state.", "The magnetic order is undecided, since the lowest states are too close to rank with confidence.", "The gap depends on the order: in r²SCAN+U and on the same k-points, another state, with opposed spins and no net moment, has a gap that is 0.19 eV wider."]}, "run_times": {"this_property": ["HSE06 single point with band energies (18 atoms, 50 k-points, bands at 2 k-points, spin-polarised): 49 s on 16 vCPUs (Intel Xeon).", "r²SCAN+U single point with independent-particle optics (18 atoms, 6×6×6 k-mesh, 134 bands, k·p interpolation between the k-points, spin-polarised): 69 s on 16 vCPUs (Intel Xeon).", "r²SCAN+U single point with independent-particle optics (18 atoms, 6×6×6 k-mesh, 1 k-point for the optics, 49 empty bands, spin-polarised): 14 s on 16 vCPUs (AMD EPYC).", "Together these used 35 vCPU-minutes."]}}